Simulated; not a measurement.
{"series": "Responses to fields and strains: GaN with 2 Mg on cation sites and 1 X on cation sites, in a cell of 48 formula units, stress-free", "what_changes": "the element X", "about": "These values are gathered from the members' own records, and the series may have further members that aren't given here. A pair of members is compared in the methods that have both. The methods disagree on it if two put it in opposite orders, each by more than any stated margin, and it's otherwise too close to tell if one is within that margin. Signs are counted likewise. A percentage is null where the mean size is within the margin. Agreement between methods doesn't show that they're right.", "quantities": [{"quantity": "the wurtzite phase's static permittivity along c", "methods_and_checks": ["DFT, for one domain at 0 K, from structures that the learned potential PET-MAD proposed. Each functional has its own relaxations. Against measurements, the static permittivity of stress-free cells in r²SCAN+rVV10 had errors of +0 to +1% (2 values) in GaN."], "members": [{"member": "Nb", "r²SCAN+rVV10": 11.03, "r²SCAN": 11.13, "PBEsol": 11.74, "LDA": 11.26, "HSE06": 10.78}, {"member": "Ta", "r²SCAN+rVV10": 10.88, "r²SCAN": 10.98, "PBEsol": 11.58, "LDA": 11.11, "HSE06": 10.64}], "agreement": {"margin": 0.05, "all methods": {"on_each_member's_sign": {"agree": 2, "disagree": 0}, "on_each_pair's_order": {"agree": 1, "disagree": 0}}, "r²SCAN against r²SCAN+rVV10": {"on_each_member's_sign": {"agree": 2, "disagree": 0}, "on_each_pair's_order": {"agree": 1, "disagree": 0}, "mean_difference": 0.1, "mean_absolute_difference_as_percent_of_the_mean_size": 0.9, "mean_absolute_difference_in_changes_between_members_as_percent_of_their_mean_size": 0.0}, "PBEsol against r²SCAN+rVV10": {"on_each_member's_sign": {"agree": 2, "disagree": 0}, "on_each_pair's_order": {"agree": 1, "disagree": 0}, "mean_difference": 0.705, "mean_absolute_difference_as_percent_of_the_mean_size": 6.4, "mean_absolute_difference_in_changes_between_members_as_percent_of_their_mean_size": 6.7}, "LDA against r²SCAN+rVV10": {"on_each_member's_sign": {"agree": 2, "disagree": 0}, "on_each_pair's_order": {"agree": 1, "disagree": 0}, "mean_difference": 0.23, "mean_absolute_difference_as_percent_of_the_mean_size": 2.1, "mean_absolute_difference_in_changes_between_members_as_percent_of_their_mean_size": 0.0}, "HSE06 against r²SCAN+rVV10": {"on_each_member's_sign": {"agree": 2, "disagree": 0}, "on_each_pair's_order": {"agree": 1, "disagree": 0}, "mean_difference": -0.245, "mean_absolute_difference_as_percent_of_the_mean_size": 2.2, "mean_absolute_difference_in_changes_between_members_as_percent_of_their_mean_size": 6.7}}}, {"quantity": "the wurtzite phase's e33, in C/m²", "methods_and_checks": ["DFT, for one domain at 0 K, from structures that the learned potential PET-MAD proposed. Each functional has its own relaxations. This quantity wasn't checked against measurements in GaN."], "members": [{"member": "Nb", "r²SCAN+rVV10": 0.86, "r²SCAN": 0.79, "PBEsol": 0.82, "LDA": 0.9, "HSE06": 0.83}, {"member": "Ta", "r²SCAN+rVV10": 0.86, "r²SCAN": 0.79, "PBEsol": 0.82, "LDA": 0.89, "HSE06": 0.83}], "agreement": {"margin": 0.015, "all methods": {"on_each_member's_sign": {"agree": 2, "disagree": 0}, "on_each_pair's_order": {"agree": 0, "disagree": 0, "too_close_to_tell": 1}}, "r²SCAN against r²SCAN+rVV10": {"on_each_member's_sign": {"agree": 2, "disagree": 0}, "on_each_pair's_order": {"agree": 0, "disagree": 0, "too_close_to_tell": 1}, "mean_difference": -0.07, "mean_absolute_difference_as_percent_of_the_mean_size": 8.1, "mean_absolute_difference_in_changes_between_members_as_percent_of_their_mean_size": null}, "PBEsol against r²SCAN+rVV10": {"on_each_member's_sign": {"agree": 2, "disagree": 0}, "on_each_pair's_order": {"agree": 0, "disagree": 0, "too_close_to_tell": 1}, "mean_difference": -0.04, "mean_absolute_difference_as_percent_of_the_mean_size": 4.7, "mean_absolute_difference_in_changes_between_members_as_percent_of_their_mean_size": null}, "LDA against r²SCAN+rVV10": {"on_each_member's_sign": {"agree": 2, "disagree": 0}, "on_each_pair's_order": {"agree": 0, "disagree": 0, "too_close_to_tell": 1}, "mean_difference": 0.035, "mean_absolute_difference_as_percent_of_the_mean_size": 4.1, "mean_absolute_difference_in_changes_between_members_as_percent_of_their_mean_size": null}, "HSE06 against r²SCAN+rVV10": {"on_each_member's_sign": {"agree": 2, "disagree": 0}, "on_each_pair's_order": {"agree": 0, "disagree": 0, "too_close_to_tell": 1}, "mean_difference": -0.03, "mean_absolute_difference_as_percent_of_the_mean_size": 3.5, "mean_absolute_difference_in_changes_between_members_as_percent_of_their_mean_size": null}}}, {"quantity": "the wurtzite phase's d33 with its plane clamped, in pm/V", "methods_and_checks": ["DFT, for one domain at 0 K, from structures that the learned potential PET-MAD proposed. Each functional has its own relaxations. This quantity wasn't checked against measurements in GaN."], "members": [{"member": "Nb", "r²SCAN+rVV10": 2.29, "r²SCAN": 2.13, "PBEsol": 2.32, "LDA": 2.36, "HSE06": 2.22}, {"member": "Ta", "r²SCAN+rVV10": 2.28, "r²SCAN": 2.12, "PBEsol": 2.31, "LDA": 2.33, "HSE06": 2.22}], "agreement": {"margin": 0.05, "all methods": {"on_each_member's_sign": {"agree": 2, "disagree": 0}, "on_each_pair's_order": {"agree": 0, "disagree": 0, "too_close_to_tell": 1}}, "r²SCAN against r²SCAN+rVV10": {"on_each_member's_sign": {"agree": 2, "disagree": 0}, "on_each_pair's_order": {"agree": 0, "disagree": 0, "too_close_to_tell": 1}, "mean_difference": -0.16, "mean_absolute_difference_as_percent_of_the_mean_size": 7.0, "mean_absolute_difference_in_changes_between_members_as_percent_of_their_mean_size": null}, "PBEsol against r²SCAN+rVV10": {"on_each_member's_sign": {"agree": 2, "disagree": 0}, "on_each_pair's_order": {"agree": 0, "disagree": 0, "too_close_to_tell": 1}, "mean_difference": 0.03, "mean_absolute_difference_as_percent_of_the_mean_size": 1.3, "mean_absolute_difference_in_changes_between_members_as_percent_of_their_mean_size": null}, "LDA against r²SCAN+rVV10": {"on_each_member's_sign": {"agree": 2, "disagree": 0}, "on_each_pair's_order": {"agree": 0, "disagree": 0, "too_close_to_tell": 1}, "mean_difference": 0.06, "mean_absolute_difference_as_percent_of_the_mean_size": 2.6, "mean_absolute_difference_in_changes_between_members_as_percent_of_their_mean_size": null}, "HSE06 against r²SCAN+rVV10": {"on_each_member's_sign": {"agree": 2, "disagree": 0}, "on_each_pair's_order": {"agree": 0, "disagree": 0, "too_close_to_tell": 1}, "mean_difference": -0.065, "mean_absolute_difference_as_percent_of_the_mean_size": 2.8, "mean_absolute_difference_in_changes_between_members_as_percent_of_their_mean_size": null}}}, {"quantity": "the wurtzite phase's thickness coupling kt², in %", "methods_and_checks": ["DFT, for one domain at 0 K, from structures that the learned potential PET-MAD proposed. Each functional has its own relaxations. This quantity wasn't checked against measurements in GaN."], "members": [{"member": "Nb", "r²SCAN+rVV10": 2.0, "r²SCAN": 1.7, "PBEsol": 1.8, "LDA": 2.1, "HSE06": 1.9}, {"member": "Ta", "r²SCAN+rVV10": 2.0, "r²SCAN": 1.7, "PBEsol": 1.8, "LDA": 2.1, "HSE06": 1.9}], "agreement": {"margin": 0.15, "all methods": {"on_each_member's_sign": {"agree": 2, "disagree": 0}, "on_each_pair's_order": {"agree": 0, "disagree": 0, "too_close_to_tell": 1}}, "r²SCAN against r²SCAN+rVV10": {"on_each_member's_sign": {"agree": 2, "disagree": 0}, "on_each_pair's_order": {"agree": 0, "disagree": 0, "too_close_to_tell": 1}, "mean_difference": -0.3, "mean_absolute_difference_as_percent_of_the_mean_size": 15.0, "mean_absolute_difference_in_changes_between_members_as_percent_of_their_mean_size": null}, "PBEsol against r²SCAN+rVV10": {"on_each_member's_sign": {"agree": 2, "disagree": 0}, "on_each_pair's_order": {"agree": 0, "disagree": 0, "too_close_to_tell": 1}, "mean_difference": -0.2, "mean_absolute_difference_as_percent_of_the_mean_size": 10.0, "mean_absolute_difference_in_changes_between_members_as_percent_of_their_mean_size": null}, "LDA against r²SCAN+rVV10": {"on_each_member's_sign": {"agree": 2, "disagree": 0}, "on_each_pair's_order": {"agree": 0, "disagree": 0, "too_close_to_tell": 1}, "mean_difference": 0.1, "mean_absolute_difference_as_percent_of_the_mean_size": 5.0, "mean_absolute_difference_in_changes_between_members_as_percent_of_their_mean_size": null}, "HSE06 against r²SCAN+rVV10": {"on_each_member's_sign": {"agree": 2, "disagree": 0}, "on_each_pair's_order": {"agree": 0, "disagree": 0, "too_close_to_tell": 1}, "mean_difference": -0.1, "mean_absolute_difference_as_percent_of_the_mean_size": 5.0, "mean_absolute_difference_in_changes_between_members_as_percent_of_their_mean_size": null}}}, {"quantity": "the wurtzite phase's C33, in GPa", "methods_and_checks": ["DFT, for one domain at 0 K, from structures that the learned potential PET-MAD proposed. Each functional has its own relaxations. Against measurements, the stiffness of stress-free cells in r²SCAN+rVV10 had errors of −2 to +5% (5 values) in GaN."], "members": [{"member": "Nb", "r²SCAN+rVV10": 377.0, "r²SCAN": 372.0, "PBEsol": 355.0, "LDA": 380.0, "HSE06": 375.0}, {"member": "Ta", "r²SCAN+rVV10": 377.0, "r²SCAN": 373.0, "PBEsol": 356.0, "LDA": 381.0, "HSE06": 375.0}], "agreement": {"margin": 1.5, "all methods": {"on_each_member's_sign": {"agree": 2, "disagree": 0}, "on_each_pair's_order": {"agree": 0, "disagree": 0, "too_close_to_tell": 1}}, "r²SCAN against r²SCAN+rVV10": {"on_each_member's_sign": {"agree": 2, "disagree": 0}, "on_each_pair's_order": {"agree": 0, "disagree": 0, "too_close_to_tell": 1}, "mean_difference": -4.5, "mean_absolute_difference_as_percent_of_the_mean_size": 1.2, "mean_absolute_difference_in_changes_between_members_as_percent_of_their_mean_size": null}, "PBEsol against r²SCAN+rVV10": {"on_each_member's_sign": {"agree": 2, "disagree": 0}, "on_each_pair's_order": {"agree": 0, "disagree": 0, "too_close_to_tell": 1}, "mean_difference": -21.5, "mean_absolute_difference_as_percent_of_the_mean_size": 5.7, "mean_absolute_difference_in_changes_between_members_as_percent_of_their_mean_size": null}, "LDA against r²SCAN+rVV10": {"on_each_member's_sign": {"agree": 2, "disagree": 0}, "on_each_pair's_order": {"agree": 0, "disagree": 0, "too_close_to_tell": 1}, "mean_difference": 3.5, "mean_absolute_difference_as_percent_of_the_mean_size": 0.9, "mean_absolute_difference_in_changes_between_members_as_percent_of_their_mean_size": null}, "HSE06 against r²SCAN+rVV10": {"on_each_member's_sign": {"agree": 2, "disagree": 0}, "on_each_pair's_order": {"agree": 0, "disagree": 0, "too_close_to_tell": 1}, "mean_difference": -2.0, "mean_absolute_difference_as_percent_of_the_mean_size": 0.5, "mean_absolute_difference_in_changes_between_members_as_percent_of_their_mean_size": null}}}]}